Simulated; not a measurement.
{"formula": "RbBi(SeO4)2", "space_group": "P-3", "property": "spin–orbit splittings at the band edges", "method": {"name": "r²SCAN with spin–orbit coupling", "program": "dft", "known_error": "In our tests on 11 semiconductors with no atom heavier than tellurium, r²SCAN's split-off energies were typically 5% under the measured ones (in Carrier and Wei, arXiv:cond-mat/0403409), while its gaps are usually too narrow, and its spin splittings have had only one test against measurement (Sakano et al., arXiv:1205.3005)."}, "notes": ["The bands, and so the gap, were made self-consistent with spin–orbit coupling, with no atom moved.", "The crystal has an inversion, which with time reversal keeps every level twofold, so no band's spins are split.", "Coordinates of k are in the reciprocal axes of the conventional cell.", "The remaining notes are on the crystal's structure and ground state.", "With spin–orbit coupling a gap in r²SCAN is usually too narrow, so it needn't be nearer the real one than the gap without."], "structure": {"cell": {"a": 5.294, "c": 8.829}, "sites": [["Rb", "1a", 0, 0, 0], ["Bi", "1b", 0, 0, 0.5], ["Se", "2d", "1/3", "2/3", 0.2668], ["O", "2d", "1/3", "2/3", 0.0838], ["O", "6g", 0.0486, 0.3642, 0.3322]], "relaxed_in": "r²SCAN", "starting_structure": "a calculated one, made by putting other elements into a structure from the Materials Project or the Crystallography Open Database and relaxing it with the learned potential PET-OMat"}, "values": {"r²SCAN_gap_without_the_coupling_eV": 3.84, "r²SCAN_gap_with_the_coupling_eV": 3.4, "valence_top_at": "near k = (0.36, −0.31, 0.15)", "conduction_bottom_at": "A", "valence_spin_splitting_meV": 0, "valence_spin_splitting_coefficient_α_eV_Å": 0, "conduction_spin_splitting_meV": 0, "conduction_spin_splitting_coefficient_α_eV_Å": 0}, "ground_state": {"method": "r²SCAN", "program": "dft", "energy_above_hull_meV_per_atom": 25, "magnetic_order": "none"}, "notes_on_the_results": {"notes": ["Without the coupling, neither edge is a threefold level that lies clear of the other bands, so no split-off energy is given.", "The remaining notes are on the crystal's structure and ground state.", "The crystal lies 25 meV per atom above another structure of this formula, one built by analogy with a form of RbLaSe₂O₈, in space group P2_1/c.", "Without spin–orbit coupling, a wide gap in r²SCAN of an oxide of Bi is typically within about 10% of the measured edge of absorption."]}, "run_times": {"this_property": ["r²SCAN+SOC single point with band energies (12 atoms, 48 k-points, with a search for the band edges over many further k-points): 11 s on 16 vCPUs (Intel Xeon)."]}}